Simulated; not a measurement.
{"material": "amorphous Ga₃₉Sn₃₄Zn₂₇ oxide", "nominal_atomic_percent": {"Ga": 15.38, "O": 60.55, "Sn": 13.41, "Zn": 10.65}, "how_its_cells_were_made": "The learned potential PET-MAD-S 1.6 cooled 6 melts of about 104 atoms (starting temperature 3300 to 3700 K) at 73 to 80 K/ps, with its pressure corrected to DFT's, to 45% of their starting temperature, and then to 300 K in a few ps. VASP, in r²SCAN+rVV10 without spin, then relaxed each glass's atoms and volume at 0 K. Springs kept the hot anions from pairing. So fast a quench leaves more disorder than a real glass has, and the composition may really crystallise or unmix.", "cells": 6, "density": {"method": "The volume that VASP's r²SCAN+rVV10 gave after the learned potential's quench.", "known_error": "It was 4% from the measured density (root mean square) in 45 oxide glasses and dense films.", "g_per_cm3": 6.02}, "thermal_conductivity": {"method": "Calculated by the harmonic theory of Allen and Feldman, in r²SCAN+rVV10 without spin, by our plane-wave PAW DFT code. That relaxed each cell's atoms again at its volume, to 0.003 eV/Å, and found its force constants by perturbation theory, at 500 eV and Γ. They were interpolated to 4×4×4 wavevectors, with the long-ranged forces of the Born charges. A mode's diffusivity sums its couplings to the others by the heat flux, and we gave that sum's delta function a Gaussian's standard deviation of 1 to 1.1 meV, which is four spacings of the lower half of the modes. The modes have Bose–Einstein statistics, and the structure is frozen at every temperature. Anharmonicity, the long free paths of sound waves, any electrons' heat and a film's interfaces are left out.", "known_error": "It usually reads low, and it failed its check on films. For about 55 bulk oxide glasses at room temperature, it gave a median 0.8 of the measured value, and 0.65 to 1.1 for eight in ten. About a quarter of those were measured as diffusivities, which we multiplied by our own heat capacities. For 19 oxide and nitride films the median was 0.8 too, but that range was 0.5 to 1.6, and it predicted the changes between one laboratory's films no better than assuming none. In–Zn and In–Ga–Zn oxides read 0.45 to 0.75, and no oxide of Hf or Zr could be checked. Other temperatures are nearly unchecked, and the cold values can be much lower still, as Si₃N₄'s was at 100 K.", "numerical_tests": "In tests on three to fourteen oxide cells each, other k-points, a higher cutoff or HSE06 moved the value at 300 K by under 2%. Twice the atoms moved Al₂O₃'s by 2%, and SiO₂'s by −1 ± 8%. VASP's force constants, with our own sum, agreed within 3% in two cells.", "cautions": ["Some of these results are doubtful; see the notes after them."], "at_300_k_w_per_m_k": 0.859, "its_standard_error_over_the_cells": 0.01, "by_cell_at_300_k_w_per_m_k": {"1": 0.876, "2": 0.86, "3": 0.832, "4": 0.809, "5": 0.892, "6": 0.888}, "thermal_diffusivity_at_300_k_mm2_per_s": 0.326, "by_temperature_w_per_m_k": {"100 K": 0.465, "150 K": 0.622, "200 K": 0.73, "250 K": 0.806, "300 K": 0.859, "400 K": 0.925, "500 K": 0.961, "600 K": 0.983}, "notes_on_the_results": {"cautions": ["In cell 6, the Bragg reflections are near or over our limit for a glass, so there may be some crystalline order."]}}, "minimum_thermal_conductivity": {"method": "Cahill and Pohl's formula, for comparison, with the speeds of sound from Voigt's averages of VASP's r²SCAN+rVV10 elastic constants. For those a learned potential proposed how the ions follow a strain.", "known_error": "For about 75 oxides and nitrides, the value at 300 K was a median 1.0 times the measured one, and 0.7 to 1.6 for eight in ten. Such cells' Young's moduli average about a fifth under the measured ones, so the speeds are probably a tenth low.", "longitudinal_and_transverse_speeds_km_per_s": [5.42, 2.81], "at_300_k_w_per_m_k": 1.0, "at_high_temperature_w_per_m_k": 1.2}, "thermodynamics": {"method": "Our harmonic sums over the same r²SCAN+rVV10 modes of our DFT code, at constant volume.", "known_error": "They weren't checked against measurements. They leave out anharmonicity, expansion, the glass transition and the configurational entropy.", "heat_capacity_j_per_g_k": {"100 K": 0.186, "150 K": 0.276, "200 K": 0.346, "250 K": 0.399, "300 K": 0.438, "400 K": 0.487, "500 K": 0.515, "600 K": 0.532}, "vibrational_entropy_at_300_k_j_per_k_and_mole_of_atoms": 20.1, "zero_point_energy_mev_per_atom": 67.3}, "vibrations": {"method": "Our sums over the same harmonic r²SCAN+rVV10 modes and Allen–Feldman diffusivities of our DFT code, with the cells pooled. A participation ratio is 1 where all atoms share a mode's energy equally.", "known_error": "They weren't checked against measurements. In four cells of various glasses, VASP's wavenumbers agreed within about 5 cm⁻¹ (root mean square). So small a cell describes the lowest band poorly, and overstates a localised mode's participation ratio.", "columns": ["per cent of the modes", "their mean diffusivity in mm²/s", "per cent of the conductivity at 300 K", "their mean participation ratio at Γ", "per cent of the infrared intensity at Γ, by the Born charges of every cell"], "by_wavenumber_per_cm": {"0 to 50": [1.3, 0.996, 5.3, 0.16, 0.2], "50 to 100": [7.4, 0.501, 14.8, 0.27, 1.1], "100 to 150": [10.9, 0.424, 18.2, 0.33, 2.1], "150 to 200": [9.9, 0.398, 15.0, 0.39, 4.2], "200 to 250": [9.1, 0.346, 11.6, 0.41, 5.8], "250 to 300": [7.9, 0.279, 7.7, 0.39, 6.7], "300 to 350": [6.8, 0.215, 4.9, 0.37, 7.8], "350 to 400": [5.7, 0.192, 3.4, 0.29, 9.4], "400 to 450": [5.3, 0.209, 3.2, 0.23, 11.4], "450 to 500": [5.5, 0.238, 3.5, 0.23, 12.8], "500 to 550": [6.1, 0.26, 3.9, 0.26, 13.2], "550 to 600": [5.9, 0.234, 3.1, 0.24, 8.8], "600 to 650": [5.5, 0.219, 2.4, 0.23, 6.4], "650 to 700": [5.3, 0.202, 1.9, 0.19, 5.4], "700 to 750": [4.0, 0.141, 0.9, 0.13, 2.7], "750 to 800": [2.5, 0.062, 0.2, 0.07, 1.5], "800 to 850": [0.7, 0.015, 0.0, 0.03, 0.4], "850 to 900": [0.1, 0.003, 0.0, 0.01, 0.1]}}, "dielectric_response": {"method": "Perturbation theory in r²SCAN+rVV10 by our DFT code, on a shifted 2×2×2 mesh, with the ions' part from the harmonic modes at Γ. One soft mode can dominate that part in a cell, so these are medians over every cell.", "known_error": "These weren't themselves checked against measurements. In 356 oxide cells both constants were a median 2% above those of a method in VASP, whose static constant erred by about 25% against measured oxides. That one was 1.6 to 1.8 times too high for five of nine films with much La or Zr, and only 0.4 to 0.6 of the four highest measured constants, those of Nb₂O₅, SrTa₂O₆, LaLuO₃ and a bismuth borate.", "electronic_dielectric_constant": 4.07, "static_dielectric_constant": 14.1, "mean_born_charges_e": {"Ga": 3.05, "O": -2.05, "Sn": 4.02, "Zn": 2.19}}, "run_times": ["r²SCAN+rVV10 relaxation, perturbation theory with a field and Allen–Feldman sums in our DFT code, 6 runs (101 to 104 atoms): 564 to 812 s each on 16 vCPUs (AMD EPYC)."]}